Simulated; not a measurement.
{"title": "Cl₂ splitting its Cl–Cl bond, from starts over InCl and P, on bare InP(110) (after 1 Cl₂)", "sort": "a cation's further halogenation", "process": "chemical etching, by neutral molecules or atoms in a vacuum, with no ions, light or solvent", "equation": "*InCl + Cl₂(g) → *InCl–Cl + Cl (on 1 P), where Cl63 is shared with In50", "notation": "A star marks an atom that is bound to the rest of the solid, a dot a dangling bond, and (g) one molecule or atom in the gas. A cation is written with every halogen that touches it, shared ones included, and without its other anions, so that isn't its valence.", "surface": "bare InP(110). The surface had already been through *In + *P + Cl₂(g) → *In–Cl + *P–Cl. Each earlier step gave the lowest such product that a search found, whatever its barrier.", "molecules": ["Cl₂, chlorine"], "series": [{"series": "A molecule parts over two of the surface's atoms (the etchant: Cl₂; the proton's relay: none; the earlier steps: 1 × Cl₂ on one cation; the atoms to which its halves are drawn: a cation and P)", "what_changes": "the surface and its site", "here": "bare InP(110); In and P"}, {"series": "A molecule parts over two of the surface's atoms (the etchant: Cl₂; the proton's relay: none; the surface: bare InP(110); the atoms to which its halves are drawn: In and P; the earlier steps' gas: Cl₂)", "what_changes": "the number of earlier steps on that atom", "here": "1"}, {"series": "A molecule parts over two of the surface's atoms (the etchant: X₂; the proton's relay: none; the surface: bare InP(110); the earlier steps: 1 × X₂ on one In; the atoms to which its halves are drawn: In and P)", "what_changes": "the halogen X", "here": "Cl"}], "method": {"slab": "The slab was cut from the bulk crystal, with 5 atomic layers and a bare, relaxed back. The lowest 2 are held. For this record DFT relaxed all but the 24 held atoms of the slab's 62 (In₃₀P₃₀Cl₂), in a periodic cell of 12.49 by 11.77 Å at 90° (1.47 nm²) that is 25 Å high.", "dft": "Plane-wave PAW DFT, with a cutoff of 510 eV (around which the plane waves fade out), a 2×2 mesh of k-points shifted from Γ by 0.5 and 0.5 of a step, Gaussian smearing of 0.01 eV and a dipole correction. Each gas is one molecule in a box, at the same cutoff. Structures were converged on r²SCAN+rVV10's own forces, to 0.03 eV/Å unless a doubt says otherwise, by our optimiser, in which a learned potential only chooses the next point. Each energy is then a single point with a search for lower electronic states, magnetic ones included. The values in HSE06-D3(BJ), rev-vdW-DF2, RPBE and ωB97M-V are such single points on r²SCAN+rVV10's structures, and not those methods' own minima or saddles. RPBE has no dispersion term, so can put a state that dispersion binds, as it does a large adsorbed molecule, far too high.", "search": "Paths were searched with the potential PET-MAD (PET-MAD-S 1.6, learned from r²SCAN without spin), with D3(BJ) added. From 4 choices of reacting atoms it relaxed 112 poses with the bonds half made, tried to climb from 17 of them to saddles, and drove the bonds from 10 other starts, and found 8 paths, repeats included. The choices were of these sorts: over two bonded atoms; over two atoms that aren't bonded. One of the lowest paths was then tried in DFT. Each saddle has a negative curvature in DFT, and was followed down on both sides. A lower path, or another reaction altogether, may exist. Any barrier between the gas and the path's start wasn't searched for in DFT. Beside those counts, a second search from 40 new starts, with another learned potential, offered DFT no further path.", "zero_point_terms": "They are harmonic, from the vibrations of 9 atoms at and around the reacting bonds, with all the others held.", "warnings": "The optimiser's points go through the program's interface for dynamics, which can warn of a trajectory's energy whenever the search jumps to an unrelated structure. A real change of electronic state at a given structure shows against its single point, and is then listed as a doubt."}, "known_errors": ["This sort of step hasn't been checked against measurements. Where 17 saddles from the same search were set against experiments, mostly for small molecules on silicon and metals, r²SCAN+rVV10's energy from the gas was off by 0.38 eV on average (70% of their mean size), and too low in 16.", "In a random 44 steps with a whole barrier, a harder search from another seed moved that by a mean 0.04 eV (3%), and lowered no highest saddle by over 0.05 eV, but in two it found only a barrier 0.3 or 0.5 eV (5 or 48%) higher. Of eight with a partial or stray path, it lowered one by 1.05 eV (75% of those barriers' mean). Of 11 with no barrier, it gave a saddle in one. ", "Energies are electronic ones, extrapolated to no smearing, with no zero-point, thermal or entropy terms and no spin–orbit coupling. They hold for this slab and coverage, and the slab's size wasn't varied for this case.", "A surface that earlier steps prepared may not be in its lowest form. "], "doubts": ["In this step both of the molecule's halves form new bonds. A step in which one atom is taken and the rest escapes as a radical wasn't searched, and may be easier.", "Some of these results are doubtful; see the notes after them."], "reacting_bonds": {"mechanism_searched": "The molecule's Cl goes to In. Its other Cl is drawn towards P, but may end elsewhere.", "site_and_mechanism": "over two bonded atoms", "bonds_to_form": ["In49–Cl63"], "bonds_to_break": ["Cl63–Cl64"], "pairs_that_the_search_drew_together": ["P59–Cl64"], "bonds_free_to_break_or_stay": ["In49–P59"]}, "outcome": "One saddle was found on the path. On its path the gas has already split at other atoms by the path's start, at -2.97 eV in r²SCAN+rVV10, and the way on to the named cation is uphill.", "values": [{"quantity": "barrier, for a later part of the step", "definition": "The energy of the saddle less that of the path's start.", "eV": {"r²SCAN+rVV10": 0.55, "HSE06-D3(BJ)": 0.7, "rev-vdW-DF2": 0.46, "RPBE": 0.66, "ωB97M-V": 0.57}, "agreement": "The slab's 4 methods with dispersion span 0.24 eV, or 44% of r²SCAN+rVV10's value.", "zero_point_term_to_add_eV": {"r²SCAN+rVV10": -0.01}}, {"quantity": "saddle's energy from the gas, for a later part of the step", "definition": "The energy of the saddle less that of the reactants apart. It's negative where the saddle lies below the gas's level.", "eV": {"r²SCAN+rVV10": -2.42, "HSE06-D3(BJ)": -2.3, "rev-vdW-DF2": -2.21, "RPBE": -1.49, "ωB97M-V": -2.33}, "agreement": "The slab's 4 methods with dispersion agree on the sign, and span 0.21 eV, or 9% of r²SCAN+rVV10's value. RPBE, without dispersion, has the same sign as r²SCAN+rVV10.", "zero_point_term_to_add_eV": {"r²SCAN+rVV10": 0.02}}, {"quantity": "reverse barrier, for a part of the step", "definition": "The energy of the saddle less that of the path's end.", "eV": {"r²SCAN+rVV10": 0.06, "HSE06-D3(BJ)": 0.01, "rev-vdW-DF2": 0.06, "RPBE": 0.13, "ωB97M-V": 0.08}, "agreement": "The slab's 4 methods with dispersion span 0.07 eV.", "zero_point_term_to_add_eV": {"r²SCAN+rVV10": 0.0}}, {"quantity": "adsorption energy", "definition": "The energy of the adsorbed complex less that of the reactants apart. It's negative where the gas binds, before any of its bonds parts. In that state it already has a chemical bond to the surface (Cl61–Cl63 at 2.39 Å). Only places near the reacting sites were searched.", "eV": {"HSE06-D3(BJ)": -0.63, "rev-vdW-DF2": -0.75, "RPBE": -0.04, "ωB97M-V": -0.36}, "zero_point_term_to_add_eV": {"r²SCAN+rVV10": 0.03}}, {"quantity": "reaction energy", "definition": "The energy of the path's end less that of the reactants apart. It's negative where the step releases energy. The product is the minimum in which this path ends, and may not be the lowest.", "eV": {"r²SCAN+rVV10": -2.48, "HSE06-D3(BJ)": -2.31, "rev-vdW-DF2": -2.27, "RPBE": -1.61, "ωB97M-V": -2.41}, "agreement": "The slab's 4 methods with dispersion agree on the sign, and span 0.21 eV, or 8% of r²SCAN+rVV10's value. RPBE, without dispersion, has the same sign as r²SCAN+rVV10.", "zero_point_term_to_add_eV": {"r²SCAN+rVV10": 0.02}}], "notes": ["No rate is given, since the barrier or the vibrations that were calculated don't support one."], "states": {"about": "All of these are r²SCAN+rVV10's, unless a key names another method. An atom's number is its place in the cell, and a bonded neighbour is any atom within about 1.3 times the sum of the covalent radii, which at a saddle can be a mere contact. Energies count from the surface before the step, with any arriving gas far away. An imaginary wavenumber is from DFT's curvature along a direction that the optimiser's model gave, so its size is a lower limit. A slab's gap and edges are those of the whole thin slab at its k-points, surface states and underside included, so they aren't the material's own. Those points omit Γ, so they can overstate even the slab's gap, and serve only to compare states. Where a molecule has no bound empty level, its LUMO is a state of its box. The dipole is the whole cell's, and is positive where its positive end is on top.", "in_order": [{"state": "the surface before the step", "is": "a minimum", "lengths_Å": {"In49–P59": 2.51}, "bonded_neighbours_Å": {"In49": "Cl61 2.37, P59 2.51, P43 2.56, P55 2.66", "P59": "In53 2.49, In49 2.51, In38 2.54"}, "bader_charges_e": {"In49": 1.13, "P59": -0.8}, "gap_eV": {"r²SCAN+rVV10": 1.9, "HSE06-D3(BJ)": 2.29}, "band_edges_from_the_vacuum_eV": {"r²SCAN+rVV10": {"highest_filled": -6.06, "lowest_empty": -4.16}, "HSE06-D3(BJ)": {"highest_filled": -6.28, "lowest_empty": -4.0}}, "dipole_e_Å": -0.34}, {"state": "the arriving gas", "is": "a molecule of Cl₂", "lengths_Å": {"Cl63–Cl64": 1.99}, "bonded_neighbours_Å": {"Cl63": "Cl64 1.99", "Cl64": "Cl63 1.99"}, "bader_charges_e": {"Cl63": 0.0, "Cl64": 0.0}, "homo_lumo_gap_eV": {"r²SCAN+rVV10": 3.47, "HSE06-D3(BJ)": 4.75}}, {"state": "the adsorbed complex", "is": "a minimum off the path, the lowest that was found with the gas whole, which may lie at another site", "lengths_Å": {"Cl63–Cl64": 2.22, "Cl64–In53": 2.67, "Cl63–Cl61": 2.39}, "bonded_neighbours_Å": {"In53": "P59 2.53, P57 2.54, P47 2.56, Cl64 2.67", "Cl61": "Cl63 2.39, In49 2.54", "Cl63": "Cl64 2.22, Cl61 2.39", "Cl64": "Cl63 2.22, In53 2.67"}, "bader_charges_e": {"In53": 1.01, "Cl61": -0.4, "Cl63": -0.01, "Cl64": -0.29, "sum over the atoms from the gas": -0.3}, "gap_eV": {"r²SCAN+rVV10": 1.39, "HSE06-D3(BJ)": 2.02}, "dipole_e_Å": -0.23, "other_bonds_since_the_reactants": "In53–Cl64 and Cl61–Cl63 formed"}, {"state": "the path's start", "is": "a minimum", "energy_eV": -2.97, "lengths_Å": {"In49–Cl63": 5.34, "Cl63–Cl64": 3.42, "P59–Cl64": 2.05, "In49–P59": 2.6}, "bonded_neighbours_Å": {"In49": "Cl61 2.34, P43 2.54, P55 2.60, P59 2.60", "P59": "Cl64 2.05, In53 2.55, In49 2.60, In38 2.60", "Cl63": "In50 2.39", "Cl64": "P59 2.05"}, "bader_charges_e": {"In49": 1.18, "P59": -0.08, "Cl63": -0.64, "Cl64": -0.56, "sum over the atoms from the gas": -1.2}, "gap_eV": {"r²SCAN+rVV10": 1.85, "HSE06-D3(BJ)": 2.25}, "dipole_e_Å": -0.66, "other_bonds_since_the_reactants": "In50–Cl63 formed"}, {"state": "the saddle", "is": "a saddle", "energy_eV": -2.42, "lengths_Å": {"In49–Cl63": 2.87, "Cl63–Cl64": 3.31, "P59–Cl64": 2.07, "In49–P59": 2.54}, "angles_deg": {"Cl64–Cl63–In49": 73, "P59–In49–Cl63": 83}, "imaginary_wavenumber_per_cm": 45, "bonded_neighbours_Å": {"In49": "Cl61 2.33, Cl63 2.87, P59 2.54, P55 2.54", "P59": "Cl64 2.07, In49 2.54, In53 2.56, In38 2.60", "Cl63": "In50 2.56, In49 2.87", "Cl64": "P59 2.07"}, "bader_charges_e": {"In49": 1.27, "P59": -0.08, "Cl63": -0.66, "Cl64": -0.57, "sum over the atoms from the gas": -1.23}, "gap_eV": {"r²SCAN+rVV10": 1.86, "HSE06-D3(BJ)": 2.28}, "dipole_e_Å": -0.44, "other_bonds_since_the_reactants": "In50–Cl63 formed, and P43–In49 parted"}, {"state": "the path's end", "is": "a minimum", "energy_eV": -2.48, "lengths_Å": {"In49–Cl63": 2.55, "Cl63–Cl64": 3.41, "P59–Cl64": 2.08, "In49–P59": 2.57}, "bonded_neighbours_Å": {"In49": "Cl61 2.33, Cl63 2.55, P55 2.56, P59 2.57", "P59": "Cl64 2.08, In49 2.57, In53 2.59, In38 2.61", "Cl63": "In49 2.55, In50 2.65", "Cl64": "P59 2.08"}, "bader_charges_e": {"In49": 1.33, "P59": -0.11, "Cl63": -0.63, "Cl64": -0.57, "sum over the atoms from the gas": -1.2}, "gap_eV": {"r²SCAN+rVV10": 1.84, "HSE06-D3(BJ)": 2.24}, "dipole_e_Å": -0.39, "other_bonds_since_the_reactants": "In50–Cl63 formed, and P43–In49 parted"}]}, "structures": {"about": "Positions in Å of the reacting groups and the atoms that hold them, with the vacuum along +z. The minima and saddles are r²SCAN+rVV10's. The slab is periodic in its plane, so two bonded atoms may be printed a cell apart.", "the path's start": "In38 2.14 3.05 12.41; P43 4.16 -1.46 12.48; In49 4.16 -0.08 14.61; In50 4.16 6.20 14.65; In53 -0.21 0.23 14.06; P55 6.29 1.39 14.41; P59 2.03 1.39 14.41; Cl61 4.16 -1.18 16.68; Cl63 4.16 4.87 16.63; Cl64 1.71 2.54 16.07", "the saddle": "In38 2.09 3.04 12.28; P43 4.16 -1.18 12.84; In49 4.16 1.11 15.28; In50 4.16 5.94 14.46; In53 -0.24 0.17 14.04; P55 6.51 1.64 14.45; P59 1.82 1.64 14.45; Cl61 4.16 -0.04 17.31; Cl63 4.17 3.89 15.99; Cl64 0.99 2.97 15.80", "the path's end": "In38 2.09 3.03 12.30; P43 4.16 -1.21 12.80; In49 4.16 1.66 15.66; In50 4.16 6.05 14.41; In53 -0.21 0.21 14.08; P55 6.47 1.71 14.54; P59 1.86 1.71 14.54; Cl61 4.16 0.50 17.68; Cl63 4.16 4.14 16.24; Cl64 0.94 3.12 15.77"}, "notes_on_the_results": {"doubts": ["At the path's start Cl63–Cl64 parted already. No saddle was located for that, and one may lie higher.", "One of the potential's lowest adsorbed complexes reacted as DFT relaxed it, by this step or another, so there may be a way with no barrier."]}, "run_times": ["search for the lowest product with the learned potential PET-MAD and D3(BJ), 2 runs (62 to 64 atoms): 82 to 163 s each on 16 vCPUs (AMD EPYC, Intel Xeon).", "r²SCAN+rVV10 relaxation, with the learned potential PET-MAD choosing the steps, 7 runs (60 to 64 atoms): 28 to 901 s each on 16 vCPUs (AMD EPYC, Intel Xeon).", "r²SCAN+rVV10 single point, with a search for lower electronic states, 10 runs (60 to 64 atoms): 65 to 260 s each on 16 vCPUs (AMD EPYC, AMD EPYC 9755, Intel Xeon).", "r²SCAN+rVV10 relaxation of a molecule in the DFT code, with the learned potential PET-MAD choosing the steps (2 atoms): 10 s on 8 vCPUs (AMD EPYC).", "r²SCAN+rVV10 single point of a molecule in the DFT code, with a search for lower electronic states (2 atoms): 13 s on 8 vCPUs (AMD EPYC).", "relaxations with the learned potential PET-MAD and D3(BJ) (62 atoms): 52 s on 8 vCPUs (Intel Xeon).", "search for the step's paths with the learned potential PET-MAD and D3(BJ) (64 atoms): 1,977 s on 16 vCPUs (AMD EPYC).", "starts for a second search with the learned potential PET-MAD and D3(BJ) (64 atoms): 178 s on 8 vCPUs (AMD EPYC).", "searches for saddles and their ends with a learned potential, and not DFT (64 atoms): 148 s on one shared H100.", "r²SCAN+rVV10 search for saddles and their ends in the DFT code, with the learned potential PET-MAD choosing the steps, 3 runs (64 atoms): 421 to 728 s each on 16 vCPUs (AMD EPYC, Intel Xeon).", "rev-vdW-DF2 single point of a molecule in the DFT code, with a search for lower electronic states (2 atoms): 9 s on 8 vCPUs (AMD EPYC).", "RPBE single point of a molecule in the DFT code, with a search for lower electronic states (2 atoms): 5 s on 8 vCPUs (AMD EPYC).", "HSE06-D3(BJ) single point of a molecule in the DFT code, with a search for lower electronic states (2 atoms): 9 s on 8 vCPUs (AMD EPYC).", "ωB97M-V single point of a molecule in the DFT code, with a search for lower electronic states (2 atoms): 19 s on 8 vCPUs (AMD EPYC).", "rev-vdW-DF2 single point, with a search for lower electronic states, 2 runs (62 to 64 atoms): 47 to 88 s each on 16 vCPUs (AMD EPYC).", "RPBE single point, with a search for lower electronic states, 2 runs (62 to 64 atoms): 43 to 57 s each on 16 vCPUs (AMD EPYC).", "HSE06-D3(BJ) single point, with a search for lower electronic states, 2 runs (62 to 64 atoms): 17 to 22 s each on one H100.", "ωB97M-V single point, with a search for lower electronic states, 2 runs (62 to 64 atoms): 50 to 51 s each on one H100.", "rev-vdW-DF2 single points on 3 structures in the DFT code, with a search for lower electronic states (64 atoms): 186 s on 16 vCPUs (AMD EPYC).", "RPBE single points on 3 structures in the DFT code, with a search for lower electronic states (64 atoms): 530 s on 16 vCPUs (Intel Xeon).", "HSE06-D3(BJ) single points on 3 structures in the DFT code, with a search for lower electronic states (64 atoms): 51 s on one H100.", "ωB97M-V single points on 3 structures in the DFT code, with a search for lower electronic states (64 atoms): 151 s on one H100.", "r²SCAN+rVV10 force constants by finite differences in the DFT code, 5 runs (62 to 64 atoms): 334 to 732 s each on 16 vCPUs (AMD EPYC).", "r²SCAN+rVV10 force constants by finite differences in the DFT code (2 atoms): 23 s on 8 vCPUs (AMD EPYC)."]}